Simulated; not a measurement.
{"formula": "Li2YbTaF8", "space_group": "I-4", "property": "band gap", "method": {"name": "HSE06, without phonons or spin–orbit coupling", "program": "dft", "known_error": "In our one test on a magnet of a 4d or 5d metal HSE06's gap was about 2 eV wider than the measured one, and in 44 magnetic insulators of 3d metals it missed by 0.7 eV on average."}, "notes": ["HSE06 with spin–orbit coupling isn't set up here for magnets.", "Spin–orbit coupling, which is left out, may change this gap.", "An atomic sphere holds only a third to three quarters of a 4d or 5d ion's spin.", "Coordinates of k are in the reciprocal axes of the conventional cell.", "The remaining notes are on the crystal's structure and ground state.", "r²SCAN binds trivalent Yb too weakly, by about 0.6 eV for each Yb atom beyond its usual error, and divalent YbCl₂ by 0.4, in our tests against measurement.", "The magnetic orders were compared without spin–orbit coupling, which is strong on Ta, and can change which is lowest.", "r²SCAN can give a metal moments that are too large, or that the real one lacks, and can choose the wrong order."], "caution": "The crystal's structure or ground state is in some doubt; see the notes after the results.", "values": {"band_gap_eV": 1.54, "gap_type": "direct", "valence_top_at": "zone-boundary point k = (0.5, 0.5, 0)", "conduction_bottom_at": "zone-boundary point k = (0.5, 0.5, 0)", "least_direct_gap_eV": 1.54, "band_gap_with_spin_orbit_eV": null, "sizes_of_the_largest_moments_within_atomic_spheres_μB": {"Ta": 0.5}}, "structure": {"cell": {"a": 5.106, "c": 10.474}, "sites": [["Li", "2a", 0, 0, 0], ["Li", "2c", 0, 0.5, 0.25], ["Yb", "2b", 0, 0, 0.5], ["Ta", "2d", 0, 0.5, 0.75], ["F", "8g", 0.1449, 0.2879, 0.9074], ["F", "8g", 0.1859, 0.7793, 0.3263]], "relaxed_in": "r²SCAN", "starting_structure": "a calculated one from the Alexandria database"}, "ground_state": {"method": "r²SCAN", "program": "dft", "energy_above_hull_meV_per_atom": 58, "band_gap_eV": 0.0, "band_gap_with_spin_orbit_eV": 0.0, "magnetic_order": "ferromagnetic"}, "notes_on_the_results": {"notes": ["Both edges belong to the majority spin.", "The valence bands are as high at the zone-boundary point k = (0.5, 0, 0.5), to within 0.01 eV.", "The structure was relaxed as a metal's, since r²SCAN leaves it no gap.", "The remaining notes are on the crystal's structure and ground state.", "The Ta ions lie on a symmetry axis and, by a rough count from the net moment, may have their d level partly filled. Uniform strains that split it led to no clearly lower state, but no run started from a Jahn–Teller distortion that alternates from ion to ion. So r²SCAN could have missed a gap that needs such a distortion, or an order of the orbitals or charges.", "The ground state's Fermi level lies about 0.2 eV below a gap of about 0.7 eV, with 1 hole between them for every 12 atoms. r²SCAN puts ytterbium's filled 4f states too high, which often closes a gap, and then makes its magnetic order unreliable. In that functional the crystal's electrons nearly fill whole bands, so the real one may well be a semiconductor.", "Spin–orbit coupling takes the ground state's density of states at the Fermi level from 0.55 to 0.71 per eV per atom. So large a change may come from a sharp peak, and is then unreliable."]}, "run_times": {"this_property": ["HSE06 single point with band energies, 2 runs (12 atoms, 128 k-points, spin-polarised): 2.2 min (bands at 3 k-points) and 4.9 min (bands at 5 k-points) on 16 vCPUs (Intel Xeon)."]}}